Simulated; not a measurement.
{"formula": "EuTaO4", "space_group": "P2/c", "property": "refractive index and optical absorption", "method": {"name": "r²SCAN by independent particles, moved to HSE06's gap, without excitons, local fields, phonons or spin–orbit coupling", "program": "dft", "known_error": "We have no test on magnets, and in our tests on 54 other crystals with direct gaps over 1.2 eV, it missed the refractive index measured below the gap by 3% on average."}, "notes": ["Spin–orbit coupling, which is left out, splits a partly filled f shell, and may change the gap and this spectrum markedly.", "The onsets share the error of HSE06's gap. We have no test on trivalent europium, whose empty 4f level may set the gap, and in our tests on three chalcogenides of divalent europium, whose gaps start from 4f levels, HSE06 was 1 to 1.5 eV narrower than the measured gap.", "Coordinates of k are in the reciprocal axes of the conventional cell.", "The remaining notes are on the crystal's structure and ground state.", "r²SCAN puts Eu's filled 4f levels too high, which narrows the gap of a compound of divalent Eu or closes it, and its volume can be 5% too small. It also binds trivalent Eu too weakly, by about 0.6 eV for each Eu atom beyond its usual error, in our test against measurement.", "Beside the open 4f shell of trivalent Ce, Eu or Yb, the gap in r²SCAN usually opens at the 4f levels, and was 4 to 8 times too narrow in our tests on five oxides.", "With spin–orbit coupling a gap in r²SCAN is usually too narrow, so it needn't be nearer the real one than the gap without.", "r²SCAN can choose the wrong magnetic order, or give one to a crystal that really has none."], "caution": "Some of these results are doubtful; see the notes after them.", "values": {"refractive_index_at_long_wavelengths": 2.02, "electronic_permittivity": 4.07, "refractive_index_at_589_nm": 2.06, "refractive_index_at_589_nm_by_polarisation": {"at 15° from c": 2.01, "along b": 2.04, "at 22° from a": 2.12}, "birefringence_at_long_wavelengths": 0.104, "birefringence_at_589_nm": 0.111, "abbe_number": 31, "onset_of_direct_absorption_at_1_per_μm_eV": 3.54, "onset_above_band_gap_eV": 0.04, "onset_of_direct_absorption_at_10_per_μm_eV": 3.65, "direct_absorption_at_589_nm_per_μm": 0, "efficiency_of_an_ideal_solar_cell_0.5_μm_thick_by_direct_absorption_percent": 1.1}, "structure": {"cell": {"a": 5.193, "b": 5.51, "c": 5.362, "beta": 96.54}, "sites": [["Eu", "2e", 0, 0.2358, 0.25], ["Ta", "2f", 0.5, 0.6925, 0.25], ["O", "4g", 0.2563, 0.0855, 0.6035], ["O", "4g", 0.2722, 0.4391, 0.9913]], "relaxed_in": "r²SCAN", "starting_structure": "a calculated one from the Materials Project"}, "ground_state": {"method": "r²SCAN", "program": "dft", "energy_above_hull_meV_per_atom": 0, "magnetic_order": "antiferromagnetic", "kind_of_order_is_decided_in_this_method": false}, "notes_on_the_results": {"notes": ["Every transition is moved up by 2.70 eV, which makes the least direct gap 3.54 eV, as in HSE06. The band gap in HSE06 is 3.50 eV, and without phonons nothing is absorbed between the two.", "The transition across r²SCAN's least direct gap, at the zone-boundary point k = (0, 0.5, 0), is forbidden or nearly so: its Kane energy 2|p|²/m is under 0.01 eV. No transition at that point up to 3.0 eV higher has a mean Kane energy of 1 eV.", "Up to 11 eV, the mean ε₂, smoothed, has peaks of 0.85 at 3.7 eV, 1.2 at 4.3 eV, 5.2 at 8.8 eV and 5.1 at 10.7 eV.", "The shift exceeds the gap that it corrects, so the strength of the absorption near the edge is uncertain. Where that absorption is strong, the index is uncertain too, even at long wavelengths. In a magnet one shift for all transitions is crude, and those within an ion's own shell, which colour many such crystals, are missing. r²SCAN misplaces the f levels of Eu, so the transitions from or to them are unreliable.", "The remaining notes are on the crystal's structure and ground state.", "Its Eu has a moment of about 6 μB, which marks it as trivalent, or nearly so. The real trivalent ion has no moment in its ground state, since its orbital moment, which is left out here, cancels its spin. r²SCAN also puts its one empty majority-spin 4f level at or just above the Fermi level, which closes any real gap or makes it far too narrow.", "The magnetic order is undecided, since the lowest states are too close to rank with confidence.", "The gap depends on the order: in r²SCAN and on the same k-points, another state, with a net moment of 6.0 μB per formula unit, has a gap that is 0.19 eV narrower."]}, "run_times": {"this_property": ["HSE06 single point with band energies (12 atoms, 54 k-points, bands at 10 k-points, spin-polarised): 64 s on 16 vCPUs (AMD EPYC).", "r²SCAN single point with independent-particle optics, 2 runs (12 atoms, 240 k-points, spin-polarised): 68 s (1 k-point for the optics, 50 empty bands) and 4.7 min (69 empty bands) on 16 vCPUs (AMD EPYC).", "Together these used 1.8 vCPU-hours."]}}